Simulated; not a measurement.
{"formula": "C18H12Cl2MnN6", "space_group": "P-1", "property": "magnetic ground state among collinear orders", "method": {"name": "r²SCAN+rVV10", "program": "dft", "known_error": "On insulators without a U in our tests, it told rightly whether a magnet has a net moment or is an antiferromagnet in 124 of 135, missed measured ordered moments by 0.4 μB on average, and gave an order to 9 of 22 that really have none. Its competing phases and elements may have used any of our builds. Put on one zero, their energies agreed within 0.13 meV per atom in nine of ten, but about one magnetic run in fifty ended in another state."}, "notes": ["The moments are spins alone, and a site's is that within a sphere whose radius is about 0.4 of its atom's shortest bond.", "A label such as Cl1 counts that element's sites, in the structure's order.", "Without a U, the gap in r²SCAN+rVV10 of a compound with moments on an open d shell can be several times too narrow."], "caution": "Some of these results are doubtful; see the notes after them.", "values": {"magnetic_order": "antiferromagnetic", "kind_of_order_is_decided_in_this_method": true, "net_moment_μB_per_formula_unit": 0.0, "site_moments_μB": {"Mn": [4.07, -4.07], "Cl1": [0.05, -0.05], "Cl2": [0.05, -0.05]}, "list_of_orders": [{"order": "the ground state's order (spins opposed in all of the Mn–Mn pairs at 4.79 Å, all at 7.06 Å, all at 7.26 Å and all at 8.40 Å)", "energy_meV_per_magnetic_atom": -1.3}, {"order": "spins opposed in all of the Mn–Mn pairs at 4.79 Å, none at 7.06 Å, all at 7.26 Å and all at 8.40 Å", "energy_meV_per_magnetic_atom": -1.3}, {"order": "spins opposed in all of the Mn–Mn pairs at 4.79 Å, all at 7.06 Å, all at 7.26 Å and none at 8.40 Å", "energy_meV_per_magnetic_atom": -1.3}, {"order": "spins opposed in all of the Mn–Mn pairs at 4.79 Å, none at 7.06 Å, all at 7.26 Å and none at 8.40 Å", "energy_meV_per_magnetic_atom": -1.2}, {"order": "parallel spins", "energy_meV_per_magnetic_atom": 0}]}, "structure": {"cell": {"a": 8.647, "b": 10.471, "c": 10.646, "alpha": 66.05, "beta": 77.95, "gamma": 82.93}, "sites": [["Mn", "2i", 0.1109, 0.406, 0.2096], ["C", "2i", 0.0508, 0.725, 0.1428], ["C", "2i", 0.075, 0.8641, 0.1096], ["C", "2i", 0.0859, 0.8581, 0.7451], ["C", "2i", 0.1058, 0.3359, 0.7963], ["C", "2i", 0.1983, 0.8638, 0.3853], ["C", "2i", 0.2031, 0.7225, 0.412], ["C", "2i", 0.215, 0.943, 0.6975], ["C", "2i", 0.2244, 0.9155, 0.0447], ["C", "2i", 0.2433, 0.6731, 0.7207], ["C", "2i", 0.2459, 0.5281, 0.733], ["C", "2i", 0.3116, 0.6851, 0.0576], ["C", "2i", 0.3444, 0.8246, 0.0176], ["C", "2i", 0.336, 0.9371, 0.3195], ["C", "2i", 0.3456, 0.6596, 0.3751], ["C", "2i", 0.3633, 0.8866, 0.6618], ["C", "2i", 0.369, 0.3289, 0.7235], ["C", "2i", 0.3794, 0.7485, 0.6756], ["C", "2i", 0.4791, 0.7408, 0.3135], ["N", "2i", 0.0986, 0.7266, 0.7543], ["N", "2i", 0.1051, 0.4712, 0.7727], ["N", "2i", 0.1682, 0.6358, 0.1184], ["N", "2i", 0.2343, 0.2597, 0.7723], ["N", "2i", 0.3802, 0.4619, 0.7059], ["N", "2i", 0.4749, 0.878, 0.2847], ["H", "2i", 0.0235, 0.0705, 0.8661], ["H", "2i", 0.0328, 0.1055, 0.2227], ["H", "2i", 0.0894, 0.9161, 0.415], ["H", "2i", 0.097, 0.6631, 0.4607], ["H", "2i", 0.2018, 0.0506, 0.6883], ["H", "2i", 0.2466, 0.0247, 0.0144], ["H", "2i", 0.3335, 0.0492, 0.2928], ["H", "2i", 0.3543, 0.5499, 0.3928], ["H", "2i", 0.4038, 0.611, 0.0397], ["H", "2i", 0.4624, 0.8593, 0.9658], ["H", "2i", 0.465, 0.9507, 0.6244], ["H", "2i", 0.4935, 0.7004, 0.6504], ["Cl", "2i", 0.1961, 0.3165, 0.4248], ["Cl", "2i", 0.2782, 0.3149, 0.0624]], "relaxed_in": "r²SCAN+rVV10", "starting_structure": "a measured one from the Crystallography Open Database"}, "ground_state": {"method": "r²SCAN+rVV10", "program": "dft", "energy_above_hull_meV_per_atom": 221}, "notes_on_the_results": {"notes": ["By their coarse meshes of k-points, the list's energies can be several meV off.", "Its volume ends 5% smaller than in the measured structure from which it began. The calculation leaves out thermal and zero-point expansion.", "Spins are opposed in all of the Mn–Mn pairs at 4.79 Å. The spins form alternating (001) layers, 4.0 to 5.6 Å apart.", "This is the lowest state found from 16 collinear starts. The list's distances and energies, per Mn, are from rougher runs with fewer k-points, on the structure relaxed from parallel spins. With the full k-points, and relaxed only where that promised a gain, this state lies 1.3 meV per Mn below parallel spins. Relaxing this order promised next to no gain, so its structure is the one to which the parallel start relaxed. The list leaves out further states, from −1.2 up."]}}